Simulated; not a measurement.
{"formula": "Cs5IrO6", "space_group": "C2/m", "property": "Mössbauer parameters", "of": {"nucleus": "193Ir"}, "method": {"name": "r²SCAN", "program": "dft", "known_error": "These runs use the DFT code's usual PAW data, as the ground state did."}, "notes": ["The hyperfine field rests on the calculated magnetic order, leaves out its orbital and dipolar parts, which can be as large, and isn't given as a value. It has hardly been tested at this nucleus, and may be several times off.", "Spin–orbit coupling is left out, which can move the gradients at and beside Ir. In our tests it moved some heavy elements' by next to nothing, and Bi's in Bi₂Se₃ by over half.", "The gradients are those of the magnetic state, whose order, uneven filling of the orbitals or slight distortion can give a site a gradient or an asymmetry that the structure's symmetry forbids.", "The gradient at Ir depends on how its open d shell is filled, which spin–orbit coupling, left out here, can change. In our tests on four salts of Fe with nearly degenerate d orbitals, the splittings were mostly 1.6 to 3 times too large.", "The remaining notes are on the crystal's structure and ground state.", "Without a U, r²SCAN can turn an insulating oxide or halide with moments into a metal.", "The magnetic orders were compared without spin–orbit coupling, which is strong on Ir, and can change which is lowest.", "r²SCAN can give a metal moments that are too large, or that the real one lacks, and can choose the wrong order."], "caution": "The crystal's structure or ground state is in some doubt; see the notes after the results.", "structure": {"cell": {"a": 6.99, "b": 12.01, "c": 6.738, "beta": 111.21}, "sites": [["Cs", "2a", 0, 0, 0], ["Cs", "4g", 0, 0.3371, 0], ["Cs", "4h", 0, 0.1684, 0.5], ["Ir", "2d", 0, 0.5, 0.5], ["O", "4i", 0.3343, 0, 0.6794], ["O", "8j", 0.1731, 0.3876, 0.6772]], "relaxed_in": "r²SCAN", "starting_structure": "a calculated one from the Alexandria database"}, "values": {"sites": {"Ir": {"isomer_shift_mm_per_s": 1.32, "quadrupole_splitting_mm_per_s": -2.34, "Vzz_1e21_V_per_m2": -14.9, "asymmetry": 0.33, "Vzz_axis": "towards a neighbouring O", "contact_hyperfine_field_T": null}}}, "ground_state": {"method": "r²SCAN", "program": "dft", "energy_above_hull_meV_per_atom": 17, "magnetic_order": "ferromagnetic", "kind_of_order_is_decided_in_this_method": false}, "notes_on_the_results": {"notes": ["The parameters are for atoms at rest. Velocities are for the γ ray of 73 keV. The splitting has the sign of eQVzz, for the ground level's tabulated quadrupole moment Q of +751 mb (Stone, IAEA, INDC(NDS)-0833, 2021).", "At Ir the calculation gives a contact hyperfine field of −61.1 T, counted as positive along the crystal's net spin moment.", "By Löwdin's projections in the DFT code, Ir's d orbitals hold 6.47 electrons, and dxy + dx²−y² − (dxz + dyz)/2 − dz² is −0.22, with z along the axis of Vzz. These counts move charge from anions to cations, so they compare only between sites with like neighbours, and to about 0.03 electron. A positive imbalance makes Vzz more positive, but uneven p orbitals, which aren't counted, often outweigh it.", "The isomer shift is against Ir metal, from the density at the nucleus by a straight line that is fitted to the measured shifts of 7 sites. So few sites make the known error itself unsure, and five of them are complex ions, which we calculated in salts of our own choice.", "The remaining notes are on the crystal's structure and ground state.", "The magnetic order is undecided, since the lowest states are too close to rank with confidence."]}, "run_times": {"this_property": ["r²SCAN single point with electric field gradients (12 atoms, 810 k-points, spin-polarised): 76 s on 16 vCPUs (Intel Xeon).", "r²SCAN single point with electric field gradients on a coarser k-mesh as a check (12 atoms, 336 k-points, spin-polarised): 90 s on 4 vCPUs (Intel Xeon).", "r²SCAN single point (12 atoms, 384 k-points, spin-polarised): 89 s on 16 vCPUs (Intel Xeon).", "Together these used 50 vCPU-minutes."]}}